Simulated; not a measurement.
{"formula": "Y5Au4Ga", "space_group": "P4/mmm", "property": "Bader charges", "method": {"name": "r²SCAN, with Bader's analysis of the density", "program": "our DFT code", "known_error": "In our tests on over 100 crystals, our DFT code's and VASP's mean charges of an element differed by 0.01 e in the median, and by about 0.3 e at most, in perchlorates, where our DFT code's match a calculation with all the electrons."}, "notes": ["Sites are numbered by element in the order of the structure's list, and are given only where an element's atoms differ by 0.05 e or more.", "A Bader charge is not an oxidation state: in a salt it's usually smaller, and in an alloy it also counts how the atoms share the space.", "Our own script averages the atoms' charges, and gives any maximum of the density on a bond between two like atoms of a non-metal or metalloid to those atoms.", "Electrons between the atoms, as in an electride, count as an atom's unless the density has a maximum there.", "The values leave out spin–orbit coupling."], "structure": {"cell": {"a": 3.578, "c": 17.964}, "sites": [["Y", "1a", 0, 0, 0], ["Y", "2g", 0, 0, 0.2001], ["Y", "2g", 0, 0, 0.4002], ["Au", "2h", 0.5, 0.5, 0.0991], ["Au", "2h", 0.5, 0.5, 0.3017], ["Ga", "1d", 0.5, 0.5, 0.5]], "relaxed_in": "r²SCAN", "starting_structure": "a calculated one from the Alexandria database"}, "values": {"mean_charges_e": {"Y": 1.69, "Au": -1.74, "Ga": -1.47}, "charges_of_unlike_sites_e": {"Y1": 1.73, "Y2": 1.74, "Y3": 1.61}, "mean_basin_volumes_Å3": {"Y": 15.9, "Au": 30.5, "Ga": 28.4}}, "ground_state": {"method": "r²SCAN", "program": "our DFT code", "energy_above_hull_meV_per_atom": 55, "magnetic_order": "none"}, "run_times": {"this_property": ["Our DFT code, r²SCAN single point with Bader charges (10 atoms, 392 k-points): 30 s on 4 vCPUs (AMD EPYC)."]}}